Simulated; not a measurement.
{"formula": "ScGa", "space_group": "Cmcm", "property": "magnetic ordering temperature, exchange couplings and magnons", "method": {"name": "r²SCAN linear response, with a classical Monte Carlo", "program": "The DFT code and UppASD 6.0.2"}, "notes": ["The spins are turned slightly, with all the electrons free to relax, and the energy is mapped on E = −Σ J e·e over pairs of unit vectors, so a positive J favours parallel spins.", "The Curie–Weiss temperature is much rougher than an ordering temperature, and can have the wrong sign where couplings compete.", "A coupling's neighbours are the number of such pairs that an atom of its first site has, on average."], "caution": "Some of these results are doubtful; see the notes after them.", "values": {"curie_temperature_K": 34, "mean_field_temperature_K": 39, "curie_weiss_temperature_K": 39, "model_keeps_the_order": true, "magnon_bandwidth_meV": 144, "mean_spins_with_what_they_induce_μB": {"Sc": 0.18}, "chief_couplings": [{"pair": "Sc–Sc", "distance_Å": 3.41, "neighbours": 2, "J_meV": 0.44}, {"pair": "Sc–Sc", "distance_Å": 3.61, "neighbours": 4, "J_meV": 0.72}, {"pair": "Sc–Sc", "distance_Å": 3.88, "neighbours": 2, "J_meV": 0.34}, {"pair": "Sc–Sc", "distance_Å": 4.04, "neighbours": 2, "J_meV": 0.47}, {"pair": "Sc–Sc", "distance_Å": 5.47, "neighbours": 4, "J_meV": 0.18}, {"pair": "Sc–Sc", "distance_Å": 6.46, "neighbours": 2, "J_meV": 0.24}, {"pair": "Sc–Sc", "distance_Å": 6.71, "neighbours": 8, "J_meV": 0.13}]}, "structure": {"cell": {"a": 4.039, "b": 10.174, "c": 3.876}, "sites": [["Sc", "4c", 0, 0.1381, 0.25], ["Ga", "4c", 0, 0.4199, 0.25]], "relaxed_in": "r²SCAN", "starting_structure": "a measured one from the Crystallography Open Database"}, "ground_state": {"method": "r²SCAN", "program": "dft", "energy_above_hull_meV_per_atom": 0, "magnetic_order": "ferromagnetic", "kind_of_order_is_decided_in_this_method": false}, "notes_on_the_results": {"notes": ["No d or f shell in it has a moment of over 0.25 μB, so the model takes the atoms with the largest moments for its spins. Such moments needn't act as rigid spins, so its temperatures may be far off.", "In this calculation it is a metal.", "All of one atom's couplings add up to: Sc +10.2 meV. The model fades them out between 12 and 24 Å, and each sum is of the faded ones, though the chief couplings are given whole. Couplings that aren't listed change these sums markedly.", "In the model this order is stable against every small turn, so no spiral, canting or other order lies lower. But the DFT code, with all the couplings that its k-mesh gives and none faded out, warned that the order is unstable. So it is doubtful that the order holds, though the model keeps it.", "Moments this small change their size as they turn, which the model leaves out, so the temperatures may be wrong by a factor of two or more.", "The magnons are from linear spin-wave theory without anisotropy, and the long waves depend too much on distant couplings to be settled. The higher magnons would be broadened by the electrons' spin flips. The model holds these small moments at a fixed size, so its magnons may be far off.", "The response is on a k-mesh of 1,296 points, with a smearing of 0.1 eV.", "A metal's distant couplings converge slowly. In our test on 142 metals of up to 16 atoms, by the force theorem, a k-mesh 1.5 times as fine, with the couplings faded out by 36 Å, changed the mean-field temperature by a median 1%. It changed those stiffnesses and magnon speeds that we would give as values by a median 3%, and one in ten by over 14%, and it reversed the order's stability against small turns in 9 of the metals.", "The remaining notes are on the crystal's structure and ground state.", "Learned potentials relaxed some other structures of this formula and put them higher, and DFT didn't calculate them, so one may still be lower.", "The magnetic order is undecided, since the lowest states are too close to rank with confidence. DFT often gives a metal weak moments that the real one lacks, so this one's may not be real."]}, "run_times": {"this_property": ["r²SCAN single point (4 atoms, 200 k-points, spin-polarised, light settings): 14 s on 4 vCPUs (Intel Xeon).", "r²SCAN single point with exchange couplings (4 atoms, 1,296 k-points, spin-polarised): 11 min on 8 vCPUs (Intel Xeon).", "UppASD, classical Heisenberg Monte Carlo temperature scan with the model's ground state and spin waves (2 spins and 1,468 couplings per cell, supercells of some thousands of spins): 4.5 min on 4 vCPUs (AMD EPYC).", "Together these used 1.8 vCPU-hours."]}}